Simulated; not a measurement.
{"formula": "C18H36I20N4", "space_group": "P-1", "property": "electric field gradients and quadrupole couplings", "method": {"name": "r²SCAN+rVV10", "program": "dft", "known_error": "In our tests on 74 crystals, 83 quadrupole couplings of various elements lay typically 10% from the measured ones, and within 25% four times in five, though small ones can be far off."}, "notes": ["The gradients are for atoms at rest. Vzz is the tensor's principal value of largest size. A coupling is the size of eQVzz/h, for the isotope's tabulated quadrupole moment Q (Stone, IAEA, INDC(NDS)-0833, 2021). A site's number counts its element's sites in the structure's order.", "Spin–orbit coupling is left out, which can move the gradients at and beside I. In our tests it moved some heavy elements' by next to nothing, and Bi's in Bi₂Se₃ by over half.", "Our tests had no ²H, and no ¹⁴N in a molecule. Where water or a CH₃, NH₃ or NH₄ group turns, a measured coupling is an average, and can be far smaller.", "The remaining notes are on the crystal's structure and ground state.", "With spin–orbit coupling a gap in r²SCAN+rVV10 is usually too narrow, so it needn't be nearer the real one than the gap without."], "caution": "Some of these results are doubtful; see the notes after them.", "values": {"sites": {"C1": {"Vzz_1e21_V_per_m2": 0.99, "asymmetry": 0.63}, "C2": {"Vzz_1e21_V_per_m2": 0.73, "asymmetry": 0.8}, "C3": {"Vzz_1e21_V_per_m2": 3.96, "asymmetry": 0.31}, "C4": {"Vzz_1e21_V_per_m2": 2.87, "asymmetry": 0.69}, "C5": {"Vzz_1e21_V_per_m2": 3.87, "asymmetry": 0.32}, "C6": {"Vzz_1e21_V_per_m2": 2.87, "asymmetry": 0.72}, "C7": {"Vzz_1e21_V_per_m2": 4.36, "asymmetry": 0.09}, "C8": {"Vzz_1e21_V_per_m2": 4.0, "asymmetry": 0.3}, "C9": {"Vzz_1e21_V_per_m2": 2.86, "asymmetry": 0.64}, "H1": {"Vzz_1e21_V_per_m2": 2.65, "asymmetry": 0.05, "isotope": "2H", "quadrupole_coupling_size_MHz": 0.183, "highest_NQR_line_MHz": 0.14}, "H2": {"Vzz_1e21_V_per_m2": 2.68, "asymmetry": 0.03, "isotope": "2H", "quadrupole_coupling_size_MHz": 0.185, "highest_NQR_line_MHz": 0.14}, "H3": {"Vzz_1e21_V_per_m2": 2.64, "asymmetry": 0.07, "isotope": "2H", "quadrupole_coupling_size_MHz": 0.183, "highest_NQR_line_MHz": 0.14}, "H4": {"Vzz_1e21_V_per_m2": 2.72, "asymmetry": 0.04, "isotope": "2H", "quadrupole_coupling_size_MHz": 0.188, "highest_NQR_line_MHz": 0.143}, "H5": {"Vzz_1e21_V_per_m2": 2.66, "asymmetry": 0.06, "isotope": "2H", "quadrupole_coupling_size_MHz": 0.184, "highest_NQR_line_MHz": 0.14}, "H6": {"Vzz_1e21_V_per_m2": 2.64, "asymmetry": 0.07, "isotope": "2H", "quadrupole_coupling_size_MHz": 0.183, "highest_NQR_line_MHz": 0.14}, "H7": {"Vzz_1e21_V_per_m2": 2.62, "asymmetry": 0.07, "isotope": "2H", "quadrupole_coupling_size_MHz": 0.181, "highest_NQR_line_MHz": 0.139}, "H8": {"Vzz_1e21_V_per_m2": 2.67, "asymmetry": 0.06, "isotope": "2H", "quadrupole_coupling_size_MHz": 0.185, "highest_NQR_line_MHz": 0.141}, "H9": {"Vzz_1e21_V_per_m2": 2.69, "asymmetry": 0.04, "isotope": "2H", "quadrupole_coupling_size_MHz": 0.186, "highest_NQR_line_MHz": 0.141}, "H10": {"Vzz_1e21_V_per_m2": 2.66, "asymmetry": 0.05, "isotope": "2H", "quadrupole_coupling_size_MHz": 0.184, "highest_NQR_line_MHz": 0.14}, "H11": {"Vzz_1e21_V_per_m2": 2.61, "asymmetry": 0.1, "isotope": "2H", "quadrupole_coupling_size_MHz": 0.18, "highest_NQR_line_MHz": 0.14}, "H12": {"Vzz_1e21_V_per_m2": 2.66, "asymmetry": 0.05, "isotope": "2H", "quadrupole_coupling_size_MHz": 0.184, "highest_NQR_line_MHz": 0.14}, "H13": {"Vzz_1e21_V_per_m2": 2.62, "asymmetry": 0.07, "isotope": "2H", "quadrupole_coupling_size_MHz": 0.181, "highest_NQR_line_MHz": 0.139}, "H14": {"Vzz_1e21_V_per_m2": 2.61, "asymmetry": 0.09, "isotope": "2H", "quadrupole_coupling_size_MHz": 0.18, "highest_NQR_line_MHz": 0.14}, "H15": {"Vzz_1e21_V_per_m2": 2.61, "asymmetry": 0.08, "isotope": "2H", "quadrupole_coupling_size_MHz": 0.181, "highest_NQR_line_MHz": 0.139}, "H16": {"Vzz_1e21_V_per_m2": 2.65, "asymmetry": 0.05, "isotope": "2H", "quadrupole_coupling_size_MHz": 0.183, "highest_NQR_line_MHz": 0.14}, "H17": {"Vzz_1e21_V_per_m2": 2.63, "asymmetry": 0.07, "isotope": "2H", "quadrupole_coupling_size_MHz": 0.182, "highest_NQR_line_MHz": 0.14}, "H18": {"Vzz_1e21_V_per_m2": 2.65, "asymmetry": 0.05, "isotope": "2H", "quadrupole_coupling_size_MHz": 0.183, "highest_NQR_line_MHz": 0.14}, "N1": {"Vzz_1e21_V_per_m2": -0.21, "asymmetry": 0.3, "isotope": "14N", "quadrupole_coupling_size_MHz": 0.102, "highest_NQR_line_MHz": 0.084}, "N2": {"Vzz_1e21_V_per_m2": -6.34, "asymmetry": 0.02, "isotope": "14N", "quadrupole_coupling_size_MHz": 3.13, "highest_NQR_line_MHz": 2.37}, "I1": {"Vzz_1e21_V_per_m2": 133, "asymmetry": 0.06, "Vzz_axis": "towards a neighbouring I", "isotope": "127I", "quadrupole_coupling_size_MHz": 2214, "highest_NQR_line_MHz": 664}, "I2": {"Vzz_1e21_V_per_m2": 126, "asymmetry": 0.07, "Vzz_axis": "towards a neighbouring I", "isotope": "127I", "quadrupole_coupling_size_MHz": 2097, "highest_NQR_line_MHz": 628}, "I3": {"Vzz_1e21_V_per_m2": 151, "asymmetry": 0.04, "Vzz_axis": "towards a neighbouring N", "isotope": "127I", "quadrupole_coupling_size_MHz": 2513, "highest_NQR_line_MHz": 754}, "I4": {"Vzz_1e21_V_per_m2": 91.0, "asymmetry": 0.07, "Vzz_axis": "towards a neighbouring I", "isotope": "127I", "quadrupole_coupling_size_MHz": 1513, "highest_NQR_line_MHz": 454}, "I5": {"Vzz_1e21_V_per_m2": 137, "asymmetry": 0.04, "Vzz_axis": "towards a neighbouring I", "isotope": "127I", "quadrupole_coupling_size_MHz": 2280, "highest_NQR_line_MHz": 684}, "I6": {"Vzz_1e21_V_per_m2": 112, "asymmetry": 0.03, "Vzz_axis": "towards a neighbouring I", "isotope": "127I", "quadrupole_coupling_size_MHz": 1864, "highest_NQR_line_MHz": 559}, "I7": {"Vzz_1e21_V_per_m2": 27.2, "asymmetry": 0.39, "Vzz_axis": "at 28° to its shortest bond (to I)", "isotope": "127I", "quadrupole_coupling_size_MHz": 453, "highest_NQR_line_MHz": 132}, "I8": {"Vzz_1e21_V_per_m2": 101, "asymmetry": 0.06, "Vzz_axis": "along a (towards a neighbouring I)", "isotope": "127I", "quadrupole_coupling_size_MHz": 1675, "highest_NQR_line_MHz": 502}, "I9": {"Vzz_1e21_V_per_m2": 142, "asymmetry": 0.04, "Vzz_axis": "towards a neighbouring I", "isotope": "127I", "quadrupole_coupling_size_MHz": 2369, "highest_NQR_line_MHz": 711}, "I10": {"Vzz_1e21_V_per_m2": 86.4, "asymmetry": 0.34, "Vzz_axis": "towards a neighbouring I", "isotope": "127I", "quadrupole_coupling_size_MHz": 1437, "highest_NQR_line_MHz": 422}}}, "structure": {"cell": {"a": 9.165, "b": 9.553, "c": 15.173, "alpha": 92.19, "beta": 94.53, "gamma": 90.99}, "sites": [["C", "2i", 0.0445, 0.1028, 0.1129], ["C", "2i", 0.0708, 0.0248, 0.0259], ["C", "2i", 0.0714, 0.1454, 0.3075], ["C", "2i", 0.0893, 0.2125, 0.4019], ["C", "2i", 0.1683, 0.3569, 0.2452], ["C", "2i", 0.1629, 0.4264, 0.3384], ["C", "2i", 0.1909, 0.1257, 0.1652], ["C", "2i", 0.3367, 0.1809, 0.3035], ["C", "2i", 0.346, 0.2657, 0.3918], ["H", "2i", -0.0134, 0.258, 0.4194], ["H", "2i", -0.0101, 0.2015, 0.0994], ["H", "2i", 0.0332, 0.8286, 0.7265], ["H", "2i", 0.0284, 0.9608, 0.8505], ["H", "2i", 0.0536, 0.4638, 0.3486], ["H", "2i", 0.0668, 0.3707, 0.2042], ["H", "2i", 0.0819, 0.0319, 0.3074], ["H", "2i", 0.1227, 0.1357, 0.4504], ["H", "2i", 0.1326, 0.0933, 0.9853], ["H", "2i", 0.1397, 0.9341, 0.0397], ["H", "2i", 0.2404, 0.0249, 0.179], ["H", "2i", 0.24, 0.5148, 0.3476], ["H", "2i", 0.2602, 0.3962, 0.2109], ["H", "2i", 0.2663, 0.1862, 0.1284], ["H", "2i", 0.3456, 0.0687, 0.3129], ["H", "2i", 0.3783, 0.1991, 0.4465], ["H", "2i", 0.42, 0.2141, 0.2607], ["H", "2i", 0.4255, 0.3522, 0.3923], ["N", "2i", 0.1896, 0.2021, 0.2544], ["N", "2i", 0.202, 0.3247, 0.4063], ["I", "2i", 0.046, 0.7456, 0.2192], ["I", "2i", 0.1421, 0.5408, 0.9866], ["I", "2i", 0.2309, 0.448, 0.5547], ["I", "2i", 0.2795, 0.5945, 0.7187], ["I", "2i", 0.2815, 0.0132, 0.6171], ["I", "2i", 0.2969, 0.8578, 0.459], ["I", "2i", 0.2882, 0.2008, 0.7979], ["I", "2i", 0.3533, 0.7301, 0.2312], ["I", "2i", 0.383, 0.9275, 0.8831], ["I", "2i", 0.4857, 0.6754, 0.9581]], "relaxed_in": "r²SCAN+rVV10", "starting_structure": "a measured one from the Crystallography Open Database"}, "ground_state": {"method": "r²SCAN+rVV10", "program": "dft", "energy_above_hull_meV_per_atom": 119, "magnetic_order": "none"}, "notes_on_the_results": {"notes": ["By Löwdin's projections, I3's p orbital along the axis of Vzz holds 0.99 electrons, and the two across it 1.98 each on average; I5's p orbital along the axis of Vzz holds 1.10 electrons, and the two across it 1.97 each on average; I9's p orbital along the axis of Vzz holds 1.08 electrons, and the two across it 1.97 each on average. These counts move charge from anions to cations, so they compare only between sites with like neighbours, and to about 0.03 electron. In our tests such counts followed large changes of a gradient, but not always those of about 10%.", "Where the asymmetry is near 1, Vzz's sign and axis say little.", "The remaining notes are on the crystal's structure and ground state.", "The ground state's band edges weren't searched for again with spin–orbit coupling, so its gap with that may be too wide.", "At its size, the gap in r²SCAN+rVV10 is typically 20 to 40% too narrow, by our tests, and can be under half the real one."]}, "run_times": {"this_property": ["r²SCAN+rVV10 single point with electric field gradients (78 atoms, 36 k-points): 38 s on 16 vCPUs (AMD EPYC).", "r²SCAN+rVV10 single point (78 atoms, 36 k-points): 82 s on 16 vCPUs (AMD EPYC).", "Together these used 32 vCPU-minutes."]}}